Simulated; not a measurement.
{"formula": "Hf2Ni5P3", "space_group": "Cmc2_1", "property": "a calculation that gave no result", "of": {"calculation": "a search for hops in a learned potential", "settings": {"ion": "Ni", "by": "vacancy"}}, "method": {"name": "a search for hops in a learned potential, for the crystal as relaxed in r²SCAN", "program": "UPET 0.3.1, and the DFT code"}, "structure": {"cell": {"a": 3.718, "b": 21.992, "c": 6.199}, "sites": [["Hf", "4a", 0, 0.0239, 0], ["Hf", "4a", 0, 0.3239, 0.0252], ["Ni", "4a", 0, 0.0948, 0.3828], ["Ni", "4a", 0, 0.2109, 0.2405], ["Ni", "4a", 0, 0.21, 0.8407], ["Ni", "4a", 0, 0.3727, 0.5314], ["Ni", "4a", 0, 0.4431, 0.1684], ["P", "4a", 0, 0.1133, 0.7483], ["P", "4a", 0, 0.2688, 0.5415], ["P", "4a", 0, 0.4533, 0.7859]], "relaxed_in": "r²SCAN", "starting_structure": "a calculated one from the Alexandria database"}, "ground_state": {"method": "r²SCAN", "program": "dft", "energy_above_hull_meV_per_atom": 79, "magnetic_order": "none"}, "notes_on_the_results": {"notes": ["No barrier is given for Ni by vacancies, since the search in the learned potential failed to reach the saddle of a hop that may decide the barrier, and a second search, in PET-OMat, gave no sound path either. So DFT had no sound path to calculate. The search ran in the learned potential PET-MAD, in a supercell of 120 atoms that repeats every 11.2 Å, with the crystal's lattice held. The vacancy and its saddles were then relaxed again in a cell of 240 atoms (12.3 Å), whose energies are given. The vacancy is lowest at Ni4. It is 0.22 eV higher at Ni3, 0.28 eV higher at Ni1, 0.30 eV higher at Ni5 and 0.38 eV higher at Ni2. Energies are counted from the vacancy's lowest form. The vacancy's lowest hops are one from Ni4 to Ni3, of 2.86 Å, with its saddle at 0.81 eV; one from Ni4 to Ni2, of 2.92 Å, at 0.85 eV; one from Ni4 to Ni1, of 2.95 Å, at 0.86 eV; one from Ni1 to Ni2, of 2.70 Å in the bc plane, at 1.02 eV; one from Ni4 to Ni5, of 2.73 Å in the bc plane, at 1.11 eV. Of 40 candidate hops, 26 were followed to a saddle, and 2 of those proved to be several hops in a row. The search dropped 1 of the 40 beforehand, for lying over about 5 eV halfway or for sliding to another resting place. As the potential relaxes them, without DFT, the hops that it followed to a saddle cross the crystal along a at 0.81 eV, which is at best an upper limit. That figure doesn't count as a value. Halfway along, and roughly relaxed by the potential in the smaller cell, one hop whose saddle wasn't reached lies at 0.48 eV. The search broke down there, so that is no result. Its band had its highest image at 6.41 eV when given up, which is no result either. The search was then repeated with PET-OMat as the potential. As the potential relaxes them, without DFT, the hops that it followed to a saddle cross the crystal along a at 0.83 eV, which fails a check and may be far off. That figure doesn't count as a value. Every barrier, place, length and energy here, but the perfect crystal's, comes from structures that the learned potential relaxed and DFT didn't. Fixed settings of the search for hops, unless a run says otherwise: BFGS relaxes the defect's forms to 0.015 eV/Å or for 150 steps, whichever comes first. Each hop is first relaxed halfway along, in up to 5 of the roomiest ways past the atoms in between. Only hops that may bear on a barrier, and a few more, get a band, by one of those ways. Another way gets one only if its middle lies below that band's top, so a lower way can be missed. A band starts with 5 to 9 images between its ends, and has springs of 1 eV/Å² and the improved tangent. FIRE moves it to 0.3 eV/Å or for 25 steps, and then, with its top image climbing and looser limits for the others, to 0.04 eV/Å or for 80 steps. A band that passes a resting place is split there. A top image that hasn't settled is then moved on its own, by BFGS. A hop is given up if its ends relax to other places, if over 0.12 eV/Å is left on its top image, or if an atom jumps over 2.2 Å between images. In a larger cell BFGS relaxes each form and saddle to 0.01 eV/Å or for 110 steps, with a saddle kept from moving along its unstable mode, or along its band if none is found. It counts as lost there if its fastest atom's distance to one of its 4 nearest neighbours changes by over 0.3 Å. Any band still running 120 minutes into the search is stopped, and so is any relaxation at 180 minutes. Fixed settings of the denser bands in PET-MAD: up to 12 hops that still have no saddle, and may decide the easiest path or the barrier that was asked for, get such bands from two starts, and keep the lower. Those have 7 to 35 images between their ends, whatever number the run has set, and springs of 5 eV/Å². FIRE moves them whole for up to 250 steps, and only then do their top images climb, by BFGS. They are given up 220 minutes into the search, and in this potential the search's other two limits on time are 180 minutes longer than usual. Within one search, any second potential only recalculates the energies, with no atom moved, and its figures aren't given here."]}, "run_times": {"this_calculation": ["The learned potential PET-MAD, relaxations and nudged elastic bands for a vacancy's hops, then single points of the smaller cell in PET-OMat (119 atoms, at least 26 paths, minima and saddles relaxed again with 239 atoms): 5.0 h on 16 vCPUs (AMD EPYC).", "The learned potential PET-OMat, relaxations and nudged elastic bands for a vacancy's hops, then single points of the smaller cell in PET-MAD (119 atoms, at least 20 paths, minima and saddles relaxed again with 239 atoms): 66 min on 16 vCPUs (AMD EPYC).", "Together these used 98 vCPU-hours."]}}